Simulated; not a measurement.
{"formula": "Ag2GeTeS2", "space_group": "Imm2", "property": "Seebeck coefficient against doping and temperature", "of": {"carriers": "electrons"}, "method": {"name": "Boltzmann equation at a constant relaxation time, on r²SCAN's bands with spin–orbit coupling and without rVV10", "program": "The DFT code and BoltzTraP2 26.3.1", "known_error": "In our tests on 18 doped crystals with gaps under 1 eV in r²SCAN, it missed 76 measured coefficients by 24 μV/K in the median, and nine in ten by under 100."}, "notes": ["BoltzTraP2 interpolated the bands from 308 k-points that symmetry leaves distinct, and misses further points near the edges by about 2 meV.", "The undoped values hang on the gap, and the coefficient above all on the assumption that electrons and holes have the same relaxation time. At 300 K they hold only for a perfect crystal, since a real one's defects can outnumber so few carriers.", "Each mass is that of one parabolic band with as many electrons and the same conductivity or Seebeck coefficient. Those are of the electrons alone, and count the undoped crystal's own among them.", "While one sign of carrier conducts, the coefficient depends on how the relaxation time changes with energy, and not on its length. The second set of values has scattering in proportion to the density of states, which in doped crystals missed measurements by more, nearly always falling short, and sometimes had the wrong sign.", "Doping only moves the Fermi level in the static crystal's bands, which is crude at 10²¹ per cm³. Phonon drag and polarons are left out, and whether the crystal can be so doped or so heated isn't calculated.", "The remaining notes are on the crystal's structure and ground state.", "r²SCAN+rVV10 puts Cu's and Ag's filled d levels too high, so such a compound's gap is typically 0.6 to 1.1 eV too narrow, and can close."], "caution": "Some of these results are doubtful; see the notes after them.", "values": {"net_doping_per_cm3": [1e+18, 1e+19, 1e+20, 1e+21], "seebeck_coefficient_microvolt_per_K": {"300 K": [-255, -123, -96, -24], "600 K": [-385, -274, -167, -48], "900 K": [-220, -321, -215, -71]}, "seebeck_coefficient_with_scattering_by_density_of_states_microvolt_per_K": {"300 K": [-190, -29, 9, -13], "600 K": [-283, -114, -4, -29], "900 K": [-229, -181, -52, -37]}, "seebeck_coefficient_by_axis_microvolt_per_K": {"a": {"300 K": [-264, -135, -108, -27], "600 K": [-402, -300, -184, -54], "900 K": [-244, -345, -232, -76]}, "b": {"300 K": [-243, -105, -70, 0], "600 K": [-385, -228, -120, -7], "900 K": [-327, -296, -160, -27]}, "c": {"300 K": [-245, -107, -66, -2], "600 K": [-340, -225, -116, -8], "900 K": [-91, -238, -157, -27]}}, "conductivity_over_relaxation_time_1e18_per_ohm_m_s": {"300 K": [0.19, 1.6, 9.9, 63], "600 K": [0.16, 1.2, 9.1, 61], "900 K": [0.58, 1.1, 8.2, 58]}, "conductivity_over_relaxation_time_by_axis_1e18_per_ohm_m_s": {"a": {"300 K": [0.32, 2.8, 21, 170], "600 K": [0.3, 2.4, 20, 160], "900 K": [1.2, 2.5, 19, 160]}, "b": {"300 K": [0.091, 0.68, 3.1, 8.3], "600 K": [0.058, 0.44, 2.5, 7.8], "900 K": [0.14, 0.32, 2.0, 7.3]}, "c": {"300 K": [0.16, 1.3, 5.5, 15], "600 K": [0.11, 0.8, 4.5, 14], "900 K": [0.35, 0.61, 3.6, 13]}}, "undoped_seebeck_coefficient_microvolt_per_K": {"300 K": -296, "600 K": -211, "900 K": -187}, "undoped_seebeck_coefficient_with_scattering_by_density_of_states_microvolt_per_K": {"300 K": -690, "600 K": -346, "900 K": -232}, "undoped_seebeck_coefficient_by_axis_microvolt_per_K": {"a": {"300 K": -158, "600 K": -191, "900 K": -211}, "b": {"300 K": -727, "600 K": -441, "900 K": -324}, "c": {"300 K": -420, "600 K": -169, "900 K": -53}}, "undoped_conductivity_over_relaxation_time_1e18_per_ohm_m_s": {"300 K": 0.00042, "600 K": 0.07, "900 K": 0.55}, "undoped_conductivity_over_relaxation_time_by_axis_1e18_per_ohm_m_s": {"a": {"300 K": 0.00077, "600 K": 0.14, "900 K": 1.2}, "b": {"300 K": 0.00015, "600 K": 0.021, "900 K": 0.13}, "c": {"300 K": 0.00033, "600 K": 0.05, "900 K": 0.34}}, "undoped_carriers_of_each_sign_per_cm3": {"300 K": 1500000000000000.0, "600 K": 3.9e+17, "900 K": 4.1e+18}, "fermi_level_above_the_conduction_band_bottom_eV": {"300 K": [-0.01, 0.09, 0.22, 0.46], "600 K": [-0.1, 0.03, 0.18, 0.46], "900 K": [-0.13, -0.06, 0.13, 0.45]}, "conductivity_mass_in_electron_masses": {"300 K": [0.15, 0.18, 0.29, 0.44], "600 K": [0.21, 0.23, 0.31, 0.46], "900 K": [0.29, 0.3, 0.34, 0.48]}, "seebeck_mass_in_electron_masses": {"300 K": [0.15, 0.22, 0.74, 0.8], "600 K": [0.34, 0.42, 0.77, 0.81], "900 K": [0.6, 0.63, 0.79, 0.81]}, "highest_power_factor_over_relaxation_time_1e10_W_per_m_K2_s": {"300 K": 11, "600 K": 30, "900 K": 47}, "doping_at_that_power_factor_per_cm3": {"300 K": 3e+20, "600 K": 3e+20, "900 K": 3e+20}, "seebeck_coefficient_at_that_power_factor_microvolt_per_K": {"300 K": -71, "600 K": -120, "900 K": -146}, "with_a_coefficient_of_at_least_100_microvolt_per_K": {"highest_power_factor_over_relaxation_time_1e10_W_per_m_K2_s": {"300 K": 8.7}, "doping_at_that_power_factor_per_cm3": {"300 K": 9e+19}, "seebeck_coefficient_at_that_power_factor_microvolt_per_K": {"300 K": -100}}, "gap_of_these_bands_eV": 0.42}, "structure": {"cell": {"a": 4.113, "b": 11.938, "c": 6.065}, "sites": [["Ag", "4d", 0, 0.3204, 0], ["Ge", "2a", 0, 0, 0.0779], ["Te", "2b", 0, 0.5, 0.3006], ["S", "4d", 0, 0.1577, 0.2643]], "relaxed_in": "r²SCAN+rVV10", "starting_structure": "a calculated one, made by putting other elements into a structure from the Materials Project or the Crystallography Open Database and relaxing it with the learned potential PET-OMat"}, "ground_state": {"method": "r²SCAN+rVV10", "program": "dft", "energy_above_hull_meV_per_atom": 37, "magnetic_order": "none"}, "notes_on_the_results": {"notes": ["The undoped crystal's own electrons and holes change the coefficient by 10 μV/K or more up to 10¹⁸ per cm³ at 600 K and up to 10¹⁹ at 900 K, and the second set's often at heavier doping and lower temperature too. Those values hang on the gap, and on giving electrons and holes the same relaxation time. r²SCAN usually makes a gap too narrow. HSE06 gives these bands a gap of 0.97 eV.", "The bands have a gap of 0.42 eV, against a gap of 0.42 eV without spin–orbit coupling.", "Within 0.3 eV of their bottom, the conduction bands have minima at Γ (one valley) and at a point near k = (0.01, 1, 0.26) (2 valleys, 0.16 eV higher). Here k is in the reciprocal axes of the conventional cell. Valleys with a barrier of under 15 meV between them count as one.", "The values without an axis are for grains of all orientations side by side. It can conduct under 5% as well along b as it does at best, so the coefficient there is of little use, and a few carriers of the other sign can set it.", "The highest power factor is sought among the dopings of 10¹⁷ to 10²¹ per cm³ that give the coefficient the carriers' own sign, and leave the Fermi level within 0.5 eV of the gap. At 300 K its coefficient is under 100 μV/K in size, so the carriers' own conduction of heat would leave a poor thermoelectric."]}, "run_times": {"this_property": ["r²SCAN single point, 2 runs (6 atoms): 9 s (64 k-points) and 15 s (240 k-points) on 4 vCPUs (AMD EPYC).", "r²SCAN single point with band energies, 2 runs (6 atoms, 144 k-points): 9 s (bands at 4 k-points) and 29 s (bands at 162 k-points) on 4 vCPUs (AMD EPYC).", "r²SCAN+SOC single point with band energies, 4 runs (6 atoms, 128 k-points): from 17 s (bands at 61 k-points) to 30 s (bands at 131 k-points) on 16 vCPUs (AMD EPYC), summing to 87 s.", "BoltzTraP2, band interpolation and Boltzmann transport (6 atoms, 8 bands, 308 irreducible k-points): 26 s on 4 vCPUs (AMD EPYC).", "BoltzTraP2, band interpolation and search for valleys (6 atoms, 8 bands, 308 irreducible k-points): 22 s on 4 vCPUs (AMD EPYC).", "Together these used 31 vCPU-minutes."]}}